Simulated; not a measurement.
{"formula": "NbRh2Pd2", "space_group": "Cmcm", "property": "Bader charges", "method": {"name": "r²SCAN, with Bader's analysis of the density", "program": "our DFT code", "known_error": "In our tests on over 100 crystals, our DFT code's and VASP's mean charges of an element differed by 0.01 e in the median, and by about 0.3 e at most, in perchlorates, where our DFT code's match a calculation with all the electrons."}, "notes": ["Sites are numbered by element in the order of the structure's list, and are given only where an element's atoms differ by 0.05 e or more.", "A Bader charge is not an oxidation state: in a salt it's usually smaller, and in an alloy it also counts how the atoms share the space.", "Our own script averages the atoms' charges, and gives any maximum of the density on a bond between two like atoms of a non-metal or metalloid to those atoms.", "Electrons between the atoms, as in an electride, count as an atom's unless the density has a maximum there."], "values": {"mean_charges_e": {"Nb": 1.5, "Rh": -0.48, "Pd": -0.27}, "charges_of_unlike_sites_e": {"Rh1": -0.42, "Rh2": -0.54}, "mean_basin_volumes_Å3": {"Nb": 12.2, "Rh": 15.5, "Pd": 15.5}}, "structure": {"cell": {"a": 3.896, "b": 19.568, "c": 3.889}, "sites": [["Nb", "4c", 0, 0.1552, 0.25], ["Rh", "4c", 0, 0.3516, 0.25], ["Rh", "4c", 0, 0.7499, 0.25], ["Pd", "4c", 0, 0.5512, 0.25], ["Pd", "4c", 0, 0.9467, 0.25]], "relaxed_in": "r²SCAN", "starting_structure": "a calculated one from the Alexandria database"}, "ground_state": {"method": "r²SCAN", "program": "our DFT code", "energy_above_hull_meV_per_atom": 54, "magnetic_order": "none"}, "run_times": {"this_property": ["Our DFT code, r²SCAN single point with Bader charges (10 atoms, 640 k-points): 48 s on 4 vCPUs (Intel Xeon)."]}}